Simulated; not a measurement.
{"formula": "Sr3NpO6", "space_group": "R-3", "property": "Mössbauer parameters", "of": {"nucleus": "237Np"}, "method": {"name": "r²SCAN", "program": "dft", "known_error": "In our tests its isomer shifts missed 6 measured ones by 6 mm/s on average, of a range of 92."}, "notes": ["The parameters are for atoms at rest. They are calculated with harder PAW data than usual. Velocities are for the γ ray of 59.54 keV. They are calculated without the U, on the structure and in the magnetic order that r²SCAN+U gave. The coupling is eQVzz, for the ground level's tabulated quadrupole moment Q of +3886 mb (Stone, IAEA, INDC(NDS)-0833, 2021). A site's number counts its element's sites in the structure's order.", "The isomer shift is against NpAl₂, from the density at the nucleus by a straight line that is fitted to the measured shifts of 6 sites. So few sites, of which only one is in a metal, make the known error itself unsure. The one of Np(VI) was missed by 16 mm/s when it was left out of the fit. We haven't compared this nucleus's calculated couplings with measured ones.", "Spin–orbit coupling is left out, which can move the gradients at and beside Np. In our tests it moved some heavy elements' by next to nothing, and Bi's in Bi₂Se₃ by over half.", "The gradients are those of the magnetic state, whose order, uneven filling of the orbitals or slight distortion can give a site a gradient or an asymmetry that the structure's symmetry forbids.", "The line was fitted to shifts from −57 to +35 mm/s, so one outside that range may be further off.", "The remaining notes are on the crystal's structure and ground state.", "The ground state's moments on neptunium are the spins alone, without the orbital moments that spin–orbit coupling brings. The real moments on neptunium, and their order, may be quite different, or they may vanish.", "With spin–orbit coupling a gap in r²SCAN+U is usually too narrow, so it needn't be nearer the real one than the gap without.", "r²SCAN+U can choose the wrong magnetic order, or give one to a crystal that really has none."], "caution": "The crystal's structure or ground state is in some doubt; see the notes after the results.", "structure": {"cell": {"a": 10.07, "c": 11.851}, "sites": [["Sr", "18f", 0.038, 0.2678, 0.2101], ["Np", "3a", 0, 0, 0], ["Np", "3b", 0, 0, 0.5], ["O", "18f", 0.0256, 0.1749, 0.8935], ["O", "18f", 0.0287, 0.1889, 0.4079]], "relaxed_in": "r²SCAN+U (U = 1 eV on Np)", "starting_structure": "a calculated one from the Alexandria database"}, "values": {"sites": {"Np1": {"isomer_shift_mm_per_s": -62, "quadrupole_coupling_mm_per_s": null}, "Np2": {"isomer_shift_mm_per_s": -60, "quadrupole_coupling_mm_per_s": null}}, "mean_isomer_shift_mm_per_s": -61}, "ground_state": {"method": "r²SCAN+U", "program": "dft", "energy_above_hull_meV_per_atom": 0, "magnetic_order": "ferrimagnetic", "kind_of_order_is_decided_in_this_method": false}, "notes_on_the_results": {"notes": ["At Np1 the calculation gives a quadrupole coupling eQVzz of −62.84 mm/s, from Vzz = −32.1 along c and η = 0, with Vzz in 10²¹ V/m².", "At Np2 the calculation gives a quadrupole coupling eQVzz of +80.13 mm/s, from Vzz = +41.0 along c and η = 0, with Vzz in 10²¹ V/m².", "No quadrupole coupling is given as a value, since the f shell may be partly filled, and this calculation can't be relied on for which of its orbitals are filled.", "No hyperfine field is given, since at Np it usually comes mostly from the 5f electrons' orbital moment, which needs spin–orbit coupling.", "The remaining notes are on the crystal's structure and ground state.", "The magnetic order is undecided, since the lowest states are too close to rank with confidence. Its opposed Np moments are equal, as in an antiferromagnet, and it counts as ferrimagnetic only because no symmetry relates their sites.", "The electrons with a U may settle in several states, and this is the lowest that a search found in this cell."]}, "run_times": {"this_property": ["r²SCAN single point (20 atoms, 32 k-points, spin-polarised): 87 s on 4 vCPUs (Intel Xeon).", "r²SCAN single point (20 atoms, 112 k-points, spin-polarised): 29 s on 16 vCPUs (Intel Xeon).", "r²SCAN single point with electric field gradients (20 atoms, 112 k-points, spin-polarised, 800 eV cutoff): 68 s on 16 vCPUs (Intel Xeon).", "Together these used 32 vCPU-minutes."]}}